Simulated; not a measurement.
{"formula": "RbNa2CrH6", "space_group": "Pnnm", "property": "relaxed structure and formation energy", "method": {"name": "r²SCAN", "program": "dft", "known_error": "On compounds other than oxides and halides in our tests, it missed measured formation enthalpies by 0.06 eV per atom and volumes by 1.6% on average. Its competing phases and elements may have used any of our builds. Put on one zero, their energies agreed within 0.13 meV per atom in nine of ten, but about one magnetic run in fifty ended in another state."}, "notes": ["A learned potential took the relaxation's first steps, and DFT finished it. No distortion of lower symmetry was looked for, except any that an order of spins or orbitals brings, so the crystal may be unstable against one.", "The hull is built from a list of measured and predicted phases of these elements, in the same method. Most of those were relaxed by a learned potential and then loosely by DFT, which in a few left the potential's cell as it was.", "In our tests the cohesive energies of 22 transition metals missed by 0.4 eV per atom on average, and a compound carries its elements' errors in proportion.", "The formation energy leaves out zero-point energy, which matters with so much hydrogen.", "A label such as H1 counts that element's sites, in the structure's order.", "The formation energy is relative to bcc Rb, bcc Na, antiferromagnetic bcc Cr and H₂ molecules.", "Our list of phases has no other structure of this formula, so none was compared.", "r²SCAN can choose the wrong magnetic order, or give one to a crystal that really has none."], "caution": "Some of these results are doubtful; see the notes after them.", "values": {"formation_energy_eV_per_atom": -0.244, "energy_above_hull_meV_per_atom": 33, "cohesive_energy_eV_per_atom": 2.28, "band_gap_eV": 2.75, "gap_is_direct": false, "least_direct_gap_eV": 3.19, "density_g_per_cm3": 2.33, "volume_Å3_per_atom": 13.49, "magnetic_order": "ferromagnetic", "kind_of_order_is_decided_in_this_method": true, "net_moment_μB_per_formula_unit": 3.0, "dimensions_of_bonding": 3, "is_polar": false, "nearest_neighbours_Å": {"Cr–H": 1.7, "Na–H": 2.27, "Rb–H": 2.58}, "neighbours": {"Rb": "10 H (2 at 2.58, 4 at 3.08 and 4 at 3.14 Å)", "Na": "6 H (2 at 2.27, 2 at 2.29 and 2 at 2.46 Å)", "Cr": "6 H (2 at 1.70 and 4 at 1.75 Å) [CrH₆ octahedron]", "H1": "1 Cr at 1.70 Å, 2 Na at 2.27 Å and 1 Rb at 2.58 Å", "H2": "1 Cr at 1.75 Å, 2 Na at 2.29 and 2.46 Å and 2 Rb at 3.08 and 3.14 Å"}, "shortest_distances_of_other_pairs_Å": {"Na–Cr": 3.27, "Rb–Na": 3.49, "Na–Na": 3.51}, "lowest_mixture_of_other_formulas": [{"formula": "Na3CrH6", "space_group": "Pnma", "share_of_atoms": 0.5, "formation_energy_eV_per_atom": -0.263, "structure_is_by_analogy": true}, {"formula": "Rb2NaCrH6", "space_group": "Fm-3m", "share_of_atoms": 0.5, "formation_energy_eV_per_atom": -0.291, "structure_is_from": "Alexandria"}], "energy_above_that_mixture_meV_per_atom": 33}, "structure": {"cell": {"a": 5.515, "b": 6.037, "c": 8.106}, "sites": [["Rb", "2a", 0, 0, 0], ["Na", "4f", 0, 0.5, 0.2167], ["Cr", "2b", 0, 0, 0.5], ["H", "4g", 0.2222, 0.3768, 0], ["H", "8h", 0.1116, 0.1793, 0.348]], "relaxed_in": "r²SCAN", "before_relaxation": {"source": "a calculated one from the Alexandria database", "space_group": "Pnnm", "cell": {"a": 5.525, "b": 6.023, "c": 8.047}, "sites": [["Rb", "2a", 0, 0, 0], ["Na", "4f", 0, 0.5, 0.2192], ["Cr", "2b", 0, 0, 0.5], ["H", "4g", 0.2236, 0.3737, 0], ["H", "8h", 0.114, 0.1782, 0.3473]]}}, "notes_on_the_results": {"notes": ["Through its 6 H, Na shares edges with 1 Na and 2 Cr, and corners with 4 Na (Na–H–Na 120°) and 2 Cr. Through its 6 H, Cr shares edges with 4 Na, and corners with 4 Na. That count leaves out Rb.", "The band gap runs from the top of the valence bands at the zone-boundary point k = (0, 0.5, 0.5) in the majority spin to the bottom of the conduction bands at Γ in the other. The least direct gap within one spin lies at Γ. Here k is in the reciprocal axes of the conventional cell.", "Without a U, the gap in r²SCAN of a compound with moments on an open d shell can be several times too narrow."]}, "run_times": {"relaxation_and_ground_state": ["The learned potential PET-OMat, first guess at the structure, which DFT may not use (20 atoms): 9 s on 4 vCPUs (AMD EPYC).", "r²SCAN single point, 9 runs: from 10 s (20 atoms, 24 k-points, light settings) to 25 s (40 atoms, 12 k-points, spin-polarised, light settings) on 4 vCPUs (Intel Xeon), summing to 2.5 min.", "r²SCAN single point, 7 runs (spin-polarised): from 6 s (40 atoms, 16 k-points, light settings) to 59 s (40 atoms, 96 k-points) on 16 vCPUs, summing to 3.1 min.", "r²SCAN relaxation (20 atoms, 36 k-points, spin-polarised, 6 steps): 29 s on 16 vCPUs (Intel Xeon).", "r²SCAN single point with band energies, 2 runs (20 atoms, 192 k-points, spin-polarised): 18 s (bands at 24 k-points) and 28 s (bands at 73 k-points) on 16 vCPUs (Intel Xeon).", "Together these used 80 vCPU-minutes."]}}